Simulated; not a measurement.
{"material": "amorphous SiO₂/largely crystalline HfO₂ with an oxide layer of 50% Ba and 50% Nb", "family": "dipole layers between amorphous silica and largely crystalline hafnia", "design": {"dopant": "Ba", "codopant": "Nb", "share": 50}, "added_cations_1e14_per_cm2": {"Ba": 3.63, "Nb": 3.63}, "method": "Learned potentials made this structure. NEP89 quenched the two films, and PET-MAD relaxed them, and then, with every mass set to 25 u, melted the middle of the stack at 5000 K, held it at 3200 K for 4.5 ps, cooled it to 1400 K in 9 ps and then to 100 K, and relaxed it. r²SCAN at 500 eV (PAW, Γ point, dipole correction) then relaxed it for up to 12 steps, towards 0.12 eV/Å. Atoms tagged 0 stayed where the potentials put them, and those tagged 2 moved as one body. The undoped stacks' and crystalline oxides' values were calculated beforehand in the DFT code, with the same PAW files. A threshold shift is the vacuum step of a blank, which is the same stack with a layer of HfO₂, less this stack's.", "check_against_measurements": "This method missed its check: for six elements, differences between mean shifts were 0.32 V off, where 0.25 was allowed and predicting no change gives 0.44. That supports a large change's direction, and not its size. The other quantities are unchecked. No measured shift was compared for Ba. No measured shift was compared for Nb.", "limits": "There is no silicon channel, gate metal or fixed charge, and the layer was put at the interface by hand. The potentials have no explicit long-range electrostatics. PET-MAD's energies favour large dipoles more than r²SCAN's do, so it probably exaggerates differences between layers. The slab's free faces can set its gap. The melt's height is fixed by an assumed volume for each oxide, which the added thickness mostly repeats.", "note": "This is one small glass. Its step scatters from glass to glass by 0.6 to 1.2 V, depending on the layer, so only the mean of many is a prediction. A state's shares are as the DFT code divides it among the atoms, and another division would give other shares.", "zero_of_the_shifts": "The blank only adds HfO₂ to HfO₂, which should shift nothing, yet its vacuum step lies 0.26 ± 0.05 V from that of the stack with no layer, for an unknown cause. So the zero of these shifts is unsure by about that much, and those from the blank were mostly more negative than the measured ones.", "threshold_shift_of_all_cells_V": {"mean": -0.804, "standard_error": 0.074, "cells": 128, "mean_from_the_stack_with_no_layer": -0.539}, "r2SCAN": {"vacuum_step_hafnia_less_silica_eV": -0.319, "slab_gap_eV": 3.411, "highest_filled_state_shares": {"O": 0.93, "Si": 0.0, "Hf": 0.04, "Ba": 0.02, "Nb": 0.01}, "lowest_empty_state_shares": {"O": 0.32, "Si": 0.04, "Hf": 0.0, "Ba": 0.0, "Nb": 0.64}, "threshold_shift_V": -0.971, "largest_force_left_eV_per_angstrom": 0.069, "dopants": {"Ba": {"effective_coordination_number": 4.8, "oxygen_bond_angstrom": 2.693, "share_of_its_oxygens_on_Si": 0.15, "share_of_its_oxygens_on_Hf": 0.7}, "Nb": {"effective_coordination_number": 4.15, "oxygen_bond_angstrom": 1.885, "share_of_its_oxygens_on_Si": 0.26, "share_of_its_oxygens_on_Hf": 0.58}}, "Si_O_Si_bridges": 46, "oxygens_on_one_Si": 5, "O_O_bonds": 0}, "structure_from_the_learned_potentials": {"cell_angstrom": [10.5, 10.5, 30.0], "elements": "O O O Si O Si Si Si Si O O O Si O O Si O O Si O Si O O Si O Si O Si O Si O O O O O Si O O Si O Si O O O O O O Si O O O O O O O Si O Si Si Si Si O Si O O O O O Si O O O O Hf O Hf Hf O O O O O O O O O Hf Hf O O O Hf O Hf O O O O Hf O Hf O O O Hf O Hf Hf O O O O Hf Hf Hf O Hf Hf O Hf O O O Hf Hf Hf O O O Hf O Hf O O O O O O O O Hf O O O Ba Nb O Nb O O Nb O Nb Ba O O O O O O Ba O Ba O O O", "tags": "1010011110010111110000110000100011111101010100100001000111101011010101002212212212222111212111222221221121112122122111121111221212211121211112221111111111111111111111", "positions_angstrom": [[2.607, 5.451, 10.422], [8.64, 5.703, 7.677], [2.424, 9.799, 9.23], [5.654, 4.928, 6.867], [6.681, 10.021, 8.977], [6.062, 0.994, 9.23], [1.056, 4.612, 13.666], [2.435, 6.474, 11.652], [1.54, 4.745, 9.379], [6.353, 4.644, 8.314], [8.553, 8.902, 7.559], [10.278, 5.108, 14.525], [1.719, 0.686, 8.658], [8.468, 1.208, 12.101], [8.178, 6.346, 12.044], [9.119, 10.299, 11.548], [4.688, 0.914, 10.059], [0.089, 9.755, 11.827], [2.967, 1.622, 6.089], [2.766, 3.223, 5.778], [8.082, 9.222, 9.056], [2.188, 3.916, 8.147], [7.896, 7.887, 9.973], [1.493, 2.531, 11.37], [8.873, 7.211, 5.53], [7.969, 4.474, 8.524], [9.904, 9.843, 5.518], [2.728, 4.519, 6.732], [7.338, 3.716, 12.198], [0.227, 0.651, 6.059], [0.451, 7.987, 6.9], [4.494, 1.259, 5.596], [5.944, 5.626, 10.941], [9.016, 10.225, 9.924], [8.346, 4.622, 10.056], [2.933, 8.319, 9.495], [1.406, 1.357, 10.1], [6.115, 7.995, 11.941], [8.563, 2.838, 6.136], [3.697, 0.012, 12.223], [8.208, 5.837, 6.106], [7.028, 1.984, 10.11], [2.876, 1.287, 7.683], [3.212, 2.62, 11.541], [8.455, 3.114, 7.75], [5.592, 3.574, 6.002], [1.889, 9.351, 14.148], [9.53, 8.482, 6.346], [0.432, 0.506, 7.675], [6.58, 5.996, 6.059], [1.726, 0.815, 5.397], [2.093, 7.94, 10.946], [4.114, 5.325, 6.993], [0.811, 6.047, 8.686], [7.326, 1.817, 5.721], [7.686, 7.84, 11.602], [5.685, 1.778, 12.345], [4.279, 1.369, 11.554], [5.113, 7.038, 11.151], [1.43, 6.865, 7.434], [7.171, 2.138, 11.728], [1.761, 5.754, 6.283], [7.464, 5.081, 11.314], [0.805, 3.658, 10.248], [8.563, 4.352, 5.45], [3.95, 6.661, 12.233], [5.712, 1.647, 7.834], [4.452, 7.842, 9.91], [5.797, 2.002, 6.264], [8.282, 9.13, 12.315], [2.737, 7.598, 8.064], [9.898, 2.016, 5.755], [8.167, 3.059, 22.79], [9.64, 10.058, 24.174], [5.366, 4.622, 16.375], [9.642, 3.058, 24.174], [1.803, 8.308, 23.071], [6.852, 8.13, 20.91], [0.436, 4.806, 24.542], [2.916, 6.558, 22.787], [1.341, 6.618, 19.039], [5.637, 6.56, 22.593], [8.495, 1.309, 24.603], [3.244, 4.808, 24.601], [8.165, 6.561, 22.791], [6.526, 6.462, 18.763], [5.425, 3.03, 20.535], [2.766, 8.355, 19.139], [0.436, 8.309, 24.545], [9.509, 4.77, 20.795], [5.636, 10.058, 22.593], [5.051, 2.932, 17.274], [4.244, 4.822, 20.751], [0.048, 6.565, 20.506], [0.39, 3.057, 22.586], [5.684, 1.308, 24.55], [2.918, 3.058, 22.786], [8.496, 8.31, 24.603], [4.39, 3.057, 24.177], [4.21, 1.325, 20.647], [7.053, 1.309, 23.078], [3.243, 1.309, 24.6], [3.853, 6.584, 18.988], [2.952, 1.972, 16.909], [7.055, 4.809, 23.077], [2.416, 8.406, 17.224], [5.309, 6.583, 20.478], [5.479, 10.155, 20.396], [0.387, 10.057, 22.588], [6.676, 1.36, 20.975], [0.388, 6.559, 22.588], [8.496, 4.811, 24.602], [7.809, 8.128, 19.036], [7.051, 8.31, 23.08], [1.805, 4.806, 23.071], [1.368, 2.992, 18.835], [2.724, 4.938, 19.32], [2.752, 1.319, 19.241], [7.956, 7.935, 17.024], [4.387, 10.058, 24.178], [1.567, 1.353, 20.944], [9.141, 3.077, 18.99], [1.481, 4.807, 20.904], [8.062, 4.701, 19.269], [1.804, 1.309, 23.07], [9.641, 6.559, 24.174], [1.272, 10.229, 18.999], [5.685, 4.808, 24.547], [3.895, 3.13, 18.98], [4.388, 6.557, 24.177], [5.639, 3.057, 22.592], [6.616, 6.436, 16.519], [5.291, 7.367, 15.562], [6.45, 3.224, 18.736], [3.243, 8.308, 24.599], [5.769, 1.35, 16.534], [0.435, 1.309, 24.542], [9.594, 1.057, 20.482], [8.218, 4.849, 17.133], [6.787, 4.774, 20.908], [0.026, 3.001, 20.416], [2.915, 10.058, 22.787], [8.164, 10.059, 22.79], [5.683, 8.308, 24.552], [8.126, 1.24, 17.522], [1.654, 3.324, 16.566], [7.917, 2.737, 15.037], [1.828, 10.042, 12.53], [1.37, 1.311, 12.624], [6.812, 9.879, 18.899], [8.679, 4.273, 15.404], [2.159, 4.019, 14.741], [0.201, 10.113, 20.545], [0.426, 7.174, 16.625], [3.91, 10.166, 18.808], [4.343, 8.404, 20.611], [2.196, 4.929, 17.252], [9.545, 8.668, 20.101], [7.439, 5.58, 14.791], [9.13, 6.467, 19.058], [4.971, 4.812, 13.952], [0.792, 3.54, 12.549], [4.19, 9.645, 15.913], [10.369, 3.046, 16.307], [1.492, 8.366, 20.945], [1.59, 6.015, 12.93]]}, "structure_after_r2SCAN": {"cell_angstrom": [10.5, 10.5, 30.0], "elements": "O O O Si O Si Si Si Si O O O Si O O Si O O Si O Si O O Si O Si O Si O Si O O O O O Si O O Si O Si O O O O O O Si O O O O O O O Si O Si Si Si Si O Si O O O O O Si O O O O Hf O Hf Hf O O O O O O O O O Hf Hf O O O Hf O Hf O O O O Hf O Hf O O O Hf O Hf Hf O O O O Hf Hf Hf O Hf Hf O Hf O O O Hf Hf Hf O O O Hf O Hf O O O O O O O O Hf O O O Ba Nb O Nb O O Nb O Nb Ba O O O O O O Ba O Ba O O O", "tags": "1010011110010111110000110000100011111101010100100001000111101011010101002212212212222111212111222221221121112122122111121111221212211121211112221111111111111111111111", "positions_angstrom": [[2.564, 5.413, 10.445], [8.64, 5.703, 7.677], [2.409, 9.79, 9.215], [5.654, 4.928, 6.867], [6.681, 10.021, 8.977], [6.062, 0.994, 9.232], [1.027, 4.602, 13.678], [2.415, 6.463, 11.656], [1.512, 4.729, 9.378], [6.353, 4.644, 8.314], [8.553, 8.902, 7.559], [10.197, 5.068, 14.467], [1.719, 0.686, 8.658], [8.45, 1.197, 12.097], [8.18, 6.35, 12.045], [9.118, 10.296, 11.552], [4.679, 0.917, 10.04], [0.083, 9.769, 11.858], [2.967, 1.622, 6.089], [2.766, 3.223, 5.778], [8.082, 9.222, 9.056], [2.188, 3.916, 8.147], [7.896, 7.881, 9.962], [1.49, 2.541, 11.352], [8.873, 7.211, 5.53], [7.969, 4.474, 8.524], [9.904, 9.843, 5.518], [2.728, 4.519, 6.732], [7.362, 3.709, 12.184], [0.227, 0.651, 6.059], [0.451, 7.987, 6.9], [4.494, 1.259, 5.596], [5.946, 5.624, 10.937], [9.027, 10.21, 9.924], [8.339, 4.642, 10.052], [2.924, 8.316, 9.499], [1.411, 1.345, 10.097], [6.11, 8.001, 11.915], [8.563, 2.838, 6.136], [3.691, 0.04, 12.208], [8.208, 5.837, 6.106], [7.033, 1.984, 10.1], [2.876, 1.287, 7.683], [3.206, 2.639, 11.498], [8.455, 3.114, 7.75], [5.592, 3.574, 6.002], [1.902, 9.424, 14.165], [9.53, 8.482, 6.346], [0.432, 0.506, 7.675], [6.58, 5.996, 6.059], [1.726, 0.815, 5.397], [2.072, 7.919, 10.927], [4.114, 5.325, 6.993], [0.811, 6.047, 8.686], [7.326, 1.817, 5.721], [7.685, 7.835, 11.592], [5.672, 1.798, 12.308], [4.269, 1.389, 11.529], [5.112, 7.033, 11.136], [1.43, 6.865, 7.434], [7.167, 2.141, 11.722], [1.761, 5.754, 6.283], [7.464, 5.082, 11.326], [0.751, 3.62, 10.198], [8.563, 4.352, 5.45], [3.937, 6.672, 12.2], [5.712, 1.647, 7.834], [4.445, 7.842, 9.901], [5.797, 2.002, 6.264], [8.276, 9.122, 12.306], [2.737, 7.598, 8.064], [9.898, 2.016, 5.755], [8.028, 2.963, 22.775], [9.502, 9.962, 24.159], [5.32, 4.501, 16.392], [9.504, 2.962, 24.159], [1.664, 8.212, 23.056], [6.727, 8.031, 20.881], [0.298, 4.71, 24.527], [2.778, 6.462, 22.772], [1.241, 6.509, 19.05], [5.498, 6.464, 22.578], [8.356, 1.214, 24.588], [3.105, 4.712, 24.586], [8.026, 6.465, 22.776], [6.419, 6.362, 18.728], [5.321, 2.923, 20.52], [2.642, 8.242, 19.144], [0.297, 8.213, 24.53], [9.382, 4.666, 20.787], [5.497, 9.962, 22.578], [4.955, 2.818, 17.265], [4.126, 4.726, 20.744], [-0.069, 6.454, 20.5], [0.251, 2.962, 22.571], [5.546, 1.212, 24.535], [2.78, 2.962, 22.771], [8.357, 8.214, 24.588], [4.251, 2.961, 24.162], [4.088, 1.22, 20.637], [6.915, 1.214, 23.063], [3.104, 1.213, 24.585], [3.753, 6.487, 18.973], [2.877, 1.871, 16.867], [6.916, 4.713, 23.062], [2.284, 8.292, 17.23], [5.203, 6.483, 20.463], [5.358, 10.046, 20.38], [0.248, 9.961, 22.572], [6.553, 1.258, 20.951], [0.249, 6.463, 22.573], [8.358, 4.715, 24.587], [7.69, 8.034, 19.016], [6.913, 8.214, 23.065], [1.667, 4.711, 23.056], [1.27, 2.881, 18.781], [2.638, 4.84, 19.32], [2.648, 1.211, 19.236], [7.858, 7.841, 17.001], [4.248, 9.962, 24.162], [1.448, 1.268, 20.924], [9.065, 2.992, 18.96], [1.356, 4.691, 20.878], [7.961, 4.598, 19.248], [1.666, 1.213, 23.055], [9.502, 6.463, 24.159], [1.159, 10.143, 18.986], [5.546, 4.712, 24.532], [3.793, 3.023, 18.972], [4.249, 6.461, 24.162], [5.501, 2.962, 22.577], [6.555, 6.328, 16.506], [5.178, 7.186, 15.532], [6.361, 3.114, 18.715], [3.104, 8.212, 24.584], [5.691, 1.246, 16.529], [0.297, 1.213, 24.527], [9.476, 0.974, 20.465], [8.159, 4.765, 17.101], [6.669, 4.679, 20.881], [-0.076, 2.916, 20.4], [2.776, 9.963, 22.772], [8.026, 9.963, 22.775], [5.545, 8.212, 24.537], [8.035, 1.138, 17.52], [1.568, 3.235, 16.606], [7.877, 2.642, 14.981], [1.83, 10.081, 12.544], [1.358, 1.349, 12.613], [6.684, 9.773, 18.872], [8.611, 4.184, 15.358], [2.092, 3.991, 14.762], [0.077, 10.031, 20.532], [0.286, 7.022, 16.667], [3.802, 10.056, 18.796], [4.213, 8.301, 20.607], [2.108, 4.855, 17.251], [9.414, 8.602, 20.066], [7.354, 5.484, 14.755], [9.023, 6.376, 19.049], [4.788, 4.896, 14.04], [0.809, 3.59, 12.494], [4.127, 9.546, 15.996], [10.29, 3.013, 16.265], [1.352, 8.275, 20.927], [1.61, 6.011, 12.964]]}, "run_times": ["melt and quench of 2 cells with the learned potential PET-MAD, 64 runs (166 atoms): 2,887 to 5,037 s each on 4 vCPUs (AMD EPYC, Intel Xeon).", "r²SCAN relaxation, 128 runs (166 atoms): 111 to 1,310 s each on 16 vCPUs (AMD EPYC, Intel Xeon).", "HSE06 single point, 4 runs (166 atoms): 377 to 458 s each on 16 vCPUs (AMD EPYC)."]}